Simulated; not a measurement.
{"formula": "Mg2B2O5", "space_group": "P1", "property": "orbital make-up of the electronic states", "method": {"name": "r²SCAN, with Löwdin's projections of the states", "program": "our DFT code", "known_error": "In our tests on 61 crystals, our DFT code and VASP agreed within 0.05 eV on a centre and 1 point on a share nine times in ten, but another choice of orbitals often changes a share by 10 to 60% of itself, and typically moves a centre by 0.1 eV, or by 0.3 for an early metal's d and 0.7 for a metal's p."}, "notes": ["Our DFT code projects the states on free atoms' orbitals, made orthogonal by Löwdin's method, and our own script averages over energy, so counts and shares are approximate.", "A shell's centre is the mean energy of the middle 80% of its filled states, over all its element's atoms, and its marks are the means around their 10% and 90% points. Its count includes its share of the bonds, so a formally empty shell has one too.", "What a shell has below the lowest energy that is counted, as in the 2s bands of N, O and F, is left out, so its count can be short.", "Energies are from the valence-band top, and states are counted down to −12 eV. A shell may have gaps between its marks, so its centre is a mean and needn't be a level. Weight in a distant band can pull a mark far out, and the centre too.", "The shares of the highest filled and the lowest empty state are means over any states that are degenerate with them. Those within 0.3 eV can differ, since a flatter band nearby can outweigh that state.", "The remaining notes are on the crystal's structure and ground state.", "The gap in r²SCAN is typically 20 to 30% too narrow, by our tests."], "caution": "Some of these results are doubtful; see the notes after them.", "values": {"filled_shells": {"B 2p": {"electrons_per_atom": 1.1, "centre_eV": -4.85, "lower_mark_eV": -7.8, "upper_mark_eV": -2.7}, "O 2p": {"electrons_per_atom": 5.2, "centre_eV": -2.92, "lower_mark_eV": -6.4, "upper_mark_eV": -0.7}}, "shares_within_0.3_eV_of_the_valence_band_top_percent": {"O 2p": 98, "the rest": 2}, "shares_within_0.3_eV_of_the_conduction_band_bottom_percent": {"O 2p": 2, "B 2p": 2, "the rest": 96}, "shares_of_the_highest_filled_state_percent": {"O 2p": 98, "the rest": 2}, "shares_of_the_lowest_empty_state_percent": {"B 2p": 1, "the rest": 98}}, "structure": {"cell": {"a": 3.074, "b": 4.927, "c": 6.359, "alpha": 67.92, "beta": 86.48, "gamma": 87.74}, "sites": [["Mg", "1a", 0, 0, 0], ["Mg", "1a", 0.5034, 0.4881, 0.6033], ["B", "1a", 0.5772, 0.4275, 0.0997], ["B", "1a", 0.9459, 0.0459, 0.4913], ["O", "1a", 0.0179, 0.1818, 0.6368], ["O", "1a", 0.4704, 0.3196, 0.9408], ["O", "1a", 0.512, 0.7033, 0.093], ["O", "1a", 0.7994, 0.2089, 0.2742], ["O", "1a", 1.0007, 0.7581, 0.539]], "relaxed_in": "r²SCAN", "starting_structure": "a calculated one from the Alexandria database"}, "ground_state": {"method": "r²SCAN", "program": "our DFT code", "energy_above_hull_meV_per_atom": 74, "magnetic_order": "none"}, "repeats": [{"of": "the analysis of the shells", "report": ["Our own script projected VASP's r²SCAN states of our DFT code's structure on free atoms' orbitals, made orthogonal by Löwdin's method, so counts and shares are approximate.", "Filled states per atom, of the shells that this analysis covers, with their centre, and in brackets their mean energies around the 10% and the 90% mark: B 2p, 1.1 electrons at −4.87 eV (−7.87 to −2.68); O 2p, 5.2 electrons at −2.93 eV (−6.43 to −0.71).", "Energies are from the valence-band top, and states are counted down to −12 eV. A shell may have gaps between its marks, and a little weight in a distant band can pull either one far out."]}, {"of": "the analysis of the band edges", "report": ["Our own script projected VASP's r²SCAN states of our DFT code's structure on free atoms' orbitals, made orthogonal by Löwdin's method, so counts and shares are approximate.", "States within 0.3 eV of the valence-band top: 98% O 2p. The highest filled state itself is 98% O 2p.", "States within 0.3 eV of the conduction-band bottom: 2% O 2p, 2% B 2p and 96% in other orbitals. The lowest empty state itself is 1% B 2p and 98% in other orbitals.", "The analysis covers only B 2p and O 2p, so any other shell, such as the s of Mg, counts among the other orbitals, however large its part."]}], "notes_on_the_results": {"notes": ["The rest of the states lies in shells that aren't named, such as most elements' outer s, or in no orbital, as between the atoms. At the conduction-band bottom it is so large that the named shells are a poor description. Most metals' empty p shells aren't projected on, so their neighbours' counts and shares take in part of that weight.", "The remaining notes are on the crystal's structure and ground state.", "The crystal lies 74 meV per atom above another structure of this formula, a measured one (COD 2004240) in space group P2_1/c."]}, "run_times": {"this_property": ["Our DFT code, r²SCAN single point with density of states (9 atoms, 240 k-points, 2,160-point k-mesh for the density of states): 52 s on 16 vCPUs (Intel Xeon)."]}}